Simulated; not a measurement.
{"formula": "Nb3AlB4", "space_group": "Pmmm", "property": "relaxed structure and formation energy", "method": {"name": "r²SCAN", "program": "dft", "known_error": "On alloys and other crystals with few anions or none in our tests, it missed measured formation enthalpies by 0.05 eV per atom and volumes by 1.5% on average. Its competing phases and elements may have used any of our builds. Put on one zero, their energies agreed within 0.13 meV per atom in nine of ten, but about one magnetic run in fifty ended in another state."}, "notes": ["A learned potential took the relaxation's first steps, and DFT finished it. No distortion of lower symmetry was looked for, except any that an order of spins or orbitals brings, so the crystal may be unstable against one.", "The hull is built from a list of measured and predicted phases of these elements, in the same method. Most of those were relaxed by a learned potential and then loosely by DFT, which in a few left the potential's cell as it was.", "In our tests the cohesive energies of 22 transition metals missed by 0.4 eV per atom on average, and a compound carries its elements' errors in proportion.", "The states at the Fermi level are averaged over about 0.1 eV.", "A label such as Nb1 counts that element's sites, in the structure's order.", "The formation energy is relative to bcc Nb, fcc Al and α-rhombohedral B.", "Our list of phases has no other structure of this formula, so none was compared."], "structure": {"cell": {"a": 3.112, "b": 3.299, "c": 8.56}, "sites": [["Nb", "1a", 0, 0, 0], ["Nb", "2s", 0.5, 0, 0.3051], ["Al", "1g", 0, 0.5, 0.5], ["B", "2r", 0, 0.5, 0.215], ["B", "2t", 0.5, 0.5, 0.1079]], "relaxed_in": "r²SCAN", "before_relaxation": {"source": "a calculated one from the Open Quantum Materials Database", "space_group": "Pmmm", "cell": {"a": 3.126, "b": 3.307, "c": 8.591}, "sites": [["Nb", "1a", 0, 0, 0], ["Nb", "2s", 0.5, 0, 0.3059], ["Al", "1g", 0, 0.5, 0.5], ["B", "2r", 0, 0.5, 0.2149], ["B", "2t", 0.5, 0.5, 0.108]]}}, "values": {"formation_energy_eV_per_atom": -0.692, "energy_above_hull_meV_per_atom": 70, "cohesive_energy_eV_per_atom": 6.65, "band_gap_eV": 0.0, "states_at_fermi_level_per_eV_per_atom": 0.51, "unenhanced_sommerfeld_coefficient_mJ_per_K2_per_mol_of_atoms": 1.19, "density_g_per_cm3": 6.59, "volume_Å3_per_atom": 10.99, "magnetic_order": "none", "dimensions_of_bonding": 3, "is_polar": false, "nearest_neighbours_Å": {"B–B": 1.81, "Nb–B": 2.36, "Al–B": 2.44}, "neighbours": {"Nb1": "12 B (8 at 2.45 and 4 at 2.47 Å) and 8 Nb (4 at 3.04, 2 at 3.11 and 2 at 3.30 Å)", "Nb2": "6 B (2 at 2.36 and 4 at 2.40 Å), 4 Al at 2.82 Å and 7 Nb at 3.04 to 3.34 Å", "Al": "2 B at 2.44 Å (180° apart), 8 Nb at 2.82 Å and 2 Al at 3.11 Å", "B1": "2 B at 1.81 Å (119° apart), 6 Nb (4 at 2.40 and 2 at 2.47 Å) and 1 Al at 2.44 Å", "B2": "3 B (2 at 1.81 and 1 at 1.85 Å) and 6 Nb (2 at 2.36 and 4 at 2.45 Å)"}, "lowest_mixture_of_other_formulas": [{"formula": "Nb2B3", "space_group": "Cmcm", "share_of_atoms": 0.833, "formation_energy_eV_per_atom": -0.819, "structure_is_from": "the Materials Project"}, {"formula": "NbAl3", "space_group": "I4/mmm", "share_of_atoms": 0.167, "formation_energy_eV_per_atom": -0.481, "structure_is_from": "the Materials Project"}], "energy_above_that_mixture_meV_per_atom": 70}, "notes_on_the_results": {"notes": ["Weak moments appear on a coarse mesh of k-points, but the finest leaves only a net 0.08 μB in its cell of 8 atoms, which counts as a trace."]}, "run_times": {"relaxation_and_ground_state": ["The learned potential PET-MAD, first guess at the structure, which DFT may not use (8 atoms): 16 s on 4 vCPUs (AMD EPYC).", "r²SCAN single point, 12 runs: from 6 s (8 atoms, 100 k-points, spin-polarised) to 39 s (16 atoms, 168 k-points, spin-polarised, light settings) on 4 vCPUs, summing to 4.7 min.", "r²SCAN single point, 4 runs (spin-polarised): from 6 s (16 atoms, 192 k-points, light settings) to 16 s (8 atoms, 968 k-points) on 16 vCPUs, summing to 39 s.", "r²SCAN relaxation (8 atoms, 432 k-points, spin-polarised, 6 steps): 12 s on 16 vCPUs (AMD EPYC).", "r²SCAN single point with band energies (8 atoms, 528 k-points, bands at 438 k-points): 6 s on 16 vCPUs (AMD EPYC).", "Together these used 35 vCPU-minutes."]}}